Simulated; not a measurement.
{"formula": "K2TiSi6O15", "space_group": "P-1", "property": "lattice thermal conductivity", "of": {"temperature_K": 600}, "method": {"name": "the phonons' Boltzmann equation by relaxation times, with three-phonon and isotope scattering, and wave-like tunnelling between branches, on forces from r²SCAN", "program": "The DFT code and phono3py 4.13, with our own scripts for the force constants", "known_error": "In our tests near 300 K, some in PBEsol, crystals that were too anharmonic for this method or had imaginary modes came out at 0.3 to 4 times the measured value."}, "notes": ["An element's sites are numbered in the order in which the structure lists them.", "Wavevectors q are in the reciprocal axes of the conventional cell.", "The remaining notes are on the crystal's structure and ground state.", "In a wide-gap oxide of Ti, V, Nb, Ta, Mo or W, the gap in r²SCAN is typically 0 to 15% below the measured edge of absorption, by our tests."], "caution": "Some of these results are doubtful; see the notes after them.", "values": {"conductivity_W_per_m_K": null}, "structure": {"cell": {"a": 6.917, "b": 7.28, "c": 7.494, "alpha": 99.28, "beta": 105.72, "gamma": 112.92}, "sites": [["K", "2i", 0.288, 0.7152, 0.8166], ["Ti", "1a", 0, 0, 0], ["Si", "2i", 0.1482, 0.8334, 0.3711], ["Si", "2i", 0.3049, 0.1899, 0.7444], ["Si", "2i", 0.3128, 0.495, 0.3124], ["O", "1h", 0.5, 0.5, 0.5], ["O", "2i", 0.116, 0.2613, 0.6453], ["O", "2i", 0.1152, 0.2685, 0.1906], ["O", "2i", 0.1724, 0.9116, 0.1888], ["O", "2i", 0.2053, 0.6394, 0.3917], ["O", "2i", 0.2644, 0.105, 0.9211], ["O", "2i", 0.3036, 0.0124, 0.5803], ["O", "2i", 0.448, 0.6067, 0.1798]], "relaxed_in": "r²SCAN", "starting_structure": "a measured one from the Crystallography Open Database"}, "ground_state": {"method": "r²SCAN", "program": "dft", "energy_above_hull_meV_per_atom": 0, "magnetic_order": "none"}, "notes_on_the_results": {"notes": ["The conductivity isn't settled, since the fitted force constants give imaginary phonons, among them one of 17i cm⁻¹ at q = (1/6, −7/12, 1/12) (in the Brillouin zone of P-1), with 69% of its kinetic energy on O (16% on O3 and 15% on O1), 15% on K and 11% on Si, which may be the fit's error or a real instability.", "With the imaginary modes simply left out, phono3py gives 1.8 W/(m K) at 600 K, as a mean over directions, with principal values from 1.6 to 2.1. That is by relaxation times and tunnelling, and without four-phonon scattering. It may be far off, and counts as no value. In our test in DFT, five real crystals with modes of up to 110i cm⁻¹ came out at 0.3 to 1.9 times their measured conductivities.", "Its harmonic spectrum, by frozen waves, leaves it unsettled whether any mode is imaginary. The lowest came out at 16i cm⁻¹ at q = (1/8, 3/8, 1/8)."]}, "run_times": {"this_property": ["Drawing of randomly displaced supercells: 5 s on 4 vCPUs (AMD EPYC).", "r²SCAN single point, 144 runs: from 6 s (72 atoms, 4 k-points) to 22 s (120 atoms, 2×2×2 k-mesh) on 16 vCPUs (AMD EPYC), summing to 27 min.", "r²SCAN single point, 2 runs (72 atoms, 2 k-points): 15 s each on 4 vCPUs (AMD EPYC).", "r²SCAN DFPT permittivity and Born charges with their ground state (24 atoms, 36 k-points, further k-points of its own for the field's response): 20 s on 16 vCPUs (AMD EPYC).", "phono3py, harmonic phonons, after a fit of force constants to given forces (24 atoms, 245 q-points): 16 min on 16 vCPUs (AMD EPYC).", "phono3py, phonon Boltzmann transport by relaxation times with three-phonon scattering, after a fit of force constants to given forces (24 atoms, 245 q-points): 20 min on 16 vCPUs (AMD EPYC).", "Together these used 17 vCPU-hours."]}}